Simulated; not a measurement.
{"formula": "Ag3VO4", "space_group": "C2/c", "property": "relaxed structure and ground state", "method": {"name": "vdW-DF2", "program": "VASP 6.6.1", "in_general": "The crystal is relaxed with density functional theory in VASP, a plane-wave PAW code, using vdW-DF2, a nonlocal van der Waals functional, with spin. DFT starts from a learned potential's guess (PET-MAD or PET-OMat) where that lies near the starting structure, and from the starting structure too where the guess goes far. A few collinear magnetic orders are tried wherever a moment survives, and the relaxation keeps the starting symmetry unless such an order lowers it. All this is at 0 K, for perfectly ordered crystals, without zero-point energy, spin–orbit coupling or a Hubbard U. VASP gives the energies, forces and stresses, and our own optimiser moves the atoms and the cell, with the stress corrected for the finite cutoff."}, "structure": {"cell": {"a": 11.036, "b": 5.083, "c": 10.545, "beta": 117.62}, "sites": [["Ag", "4a", 0, 0, 0], ["Ag", "8f", 0.2378, 0.4576, 0.1002], ["V", "4e", 0, 0.5287, 0.25], ["O", "8f", 0.0928, 0.3286, 0.3992], ["O", "8f", 0.1129, 0.2734, 0.7142]], "relaxed_in": "vdW-DF2", "starting_structure": "a measured one from the Crystallography Open Database", "before_relaxation": {"space_group": "C2/c", "cell": {"a": 10.177, "b": 4.979, "c": 10.215, "beta": 115.69}, "sites": [["Ag", "4a", 0, 0, 0], ["Ag", "8f", 0.2398, 0.4592, 0.0977], ["V", "4e", 0, 0.5362, 0.25], ["O", "8f", 0.0936, 0.3343, 0.3973], ["O", "8f", 0.1185, 0.2639, 0.7107]]}}, "values": {"volume_Å3_per_atom": 16.38, "density_g_per_cm3": 5.56, "formation_energy_eV_per_atom": -1.417, "band_gap_eV": 0.98, "least_direct_gap_eV": 1.21, "magnetic_order": "none"}, "measured": ["Measured at 100 K: a = 10.177 Å, b = 4.979 Å, c = 10.215 Å and β = 115.69° (Cloet et al., Chemistry of Materials, 2012; COD 4001677). The relaxed volume is 12.4% larger. In the measured cell, the relaxed fractional coordinates put every atom within 0.10 Å of its measured place."], "notes_on_the_results": {"notes": ["Relaxed Ag₃VO₄: space group C2/c, 16 atoms in the primitive cell, 16.38 Å³ per atom, 5.56 g/cm³", "Neighbours: Ag1 has 4 O at 2.44 Å [AgO₄ square, angles 83 to 97°]. Ag2 has 4 O (2 at 2.22 to 2.26 and 2 at 2.60 to 2.65 Å, the nearest two 175° apart) and 1 Ag at 3.08 Å [AgO₄, with angles of 82 to 175°]. V has 4 O (2 at 1.75 and 2 at 1.77 Å) [VO₄ tetrahedron]. O1 has 1 V at 1.75 Å and 3 Ag (1 at 2.26, 1 at 2.44 and 1 at 2.65 Å). O2 has 1 V at 1.77 Å and 3 Ag (1 at 2.22, 1 at 2.44 and 1 at 2.60 Å). The shortest Ag–V distance is 3.37 Å.", "Formation energy: −1.417 eV per atom, from fcc Ag (space group Fm-3m), bcc V (space group Im-3m) and O₂ molecules.", "Magnetism: no moments. No lower state came from starting with parallel or opposed spins.", "Band gap (vdW-DF2): 0.98 eV, indirect, from a point near k = (0, 0.52, 0) to a point near k = (0, 0.14, 0). The least direct gap is 1.21 eV, at a point near k = (0, 0.29, 0). Here k is in the reciprocal axes of the conventional cell."]}, "run_times": {"this_calculation": ["VASP, vdW-DF2 single point, 4 runs (16 atoms): from 42 s (25 k-points, light settings) to 2.0 min (25 k-points, spin-polarised, light settings) on 32 vCPUs (AMD EPYC), summing to 5.8 min.", "The learned potential PET-OMat, finite-difference Hessian to precondition DFT's relaxation (16 atoms): 9 s on 4 vCPUs (AMD EPYC).", "VASP, vdW-DF2 relaxation (16 atoms, 50 k-points, 4 steps): 9.6 min on 32 vCPUs (AMD EPYC).", "VASP, vdW-DF2 single point with band energies (16 atoms, 98 k-points, bands at 200 k-points): 6.6 min on 32 vCPUs (AMD EPYC).", "Together these used 12 vCPU-hours."]}}